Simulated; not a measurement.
{"formula": "Y2Cr2Ni15", "space_group": "R-3m", "property": "magnetic ground state among collinear orders", "method": {"name": "r²SCAN", "program": "dft", "known_error": "On metals of V to Ni other than oxides and halides in our tests, it told rightly whether a magnet has a net moment or is an antiferromagnet in 82 of 96, made strong magnets' net moments 14% too large on average, and gave moments to 13 of 22 that have no magnetic order. Its competing phases and elements may have used any of our builds. Put on one zero, their energies agreed within 0.13 meV per atom in nine of ten, but about one magnetic run in fifty ended in another state."}, "notes": ["The moments are spins alone, and a site's is that within a sphere whose radius is about 0.4 of its atom's shortest bond.", "A label such as Ni1 counts that element's sites, in the structure's order.", "Moments that are too large can reverse the polarisation's sign, as they do in iron.", "r²SCAN puts the magnetic metals Cr, Fe and Co too low in energy beside many of their compounds, so one that has been made can seem unstable, most of all where that element is among its competing phases.", "In our tests r²SCAN made most magnetic metals' net moments too large, a few by over half. A weak moment can be several times too large, and even a large one may not be real."], "caution": "Some of these results are doubtful; see the notes after them.", "structure": {"cell": {"a": 8.25, "c": 12.078}, "sites": [["Y", "6c", 0, 0, 0.344], ["Cr", "6c", 0, 0, 0.0913], ["Ni", "9d", 0.5, 0, 0.5], ["Ni", "18f", 0.3006, 0, 0], ["Ni", "18h", 0.1666, 0.8334, 0.1763]], "relaxed_in": "r²SCAN", "starting_structure": "a calculated one from the Alexandria database"}, "values": {"magnetic_order": "ferrimagnetic", "kind_of_order_is_decided_in_this_method": true, "net_moment_μB_per_formula_unit": 6.17, "magnetisation_T": 0.3, "site_moments_μB": {"Y": -0.07, "Cr": [2.59, -2.59], "Ni1": [0.49, 0.45], "Ni2": 0.52, "Ni3": [0.55, 0.37]}, "spin_polarisation_at_fermi_level_percent": -59, "list_of_orders": [{"order": "the ground state's order (spins opposed in all of the Cr–Cr pairs at 2.18 Å, half of the Cr–Ni1 pairs at 2.55 Å and none of the Cr–Cr pairs at 5.11 Å)", "energy_meV_per_magnetic_atom": -82}, {"order": "spins opposed in all of the Cr–Cr pairs at 2.18 Å, half of the Cr–Ni1 pairs at 2.55 Å and all of the Cr–Cr pairs at 5.11 Å", "energy_meV_per_magnetic_atom": -76}, {"order": "spins opposed in all of the Cr–Cr pairs at 2.18 Å, none of the Cr–Ni1 pairs at 2.55 Å and none of the Cr–Cr pairs at 5.11 Å (0.4 μB on only 3/5 of the Ni)", "energy_meV_per_magnetic_atom": -53}, {"order": "parallel spins", "energy_meV_per_magnetic_atom": 0}, {"order": "Cr opposed to Ni (spins opposed in none of the Cr–Cr pairs at 2.18 Å, all of the Cr–Ni1 pairs at 2.55 Å and none of the Cr–Cr pairs at 5.11 Å) (1.1 μB on Cr)", "energy_meV_per_magnetic_atom": 17.4}]}, "ground_state": {"method": "r²SCAN", "program": "dft", "energy_above_hull_meV_per_atom": 17}, "notes_on_the_results": {"notes": ["By their coarse meshes of k-points, the list's energies can be several meV off.", "The polarisation is averaged over about 0.1 eV, and is negative since it favours the minority spin.", "Spins are opposed in all of the Cr–Cr pairs at 2.21 Å and in none of the Ni3–Ni3 pairs at 2.39 Å.", "This is the lowest state found from 101 collinear starts. The list's distances and energies, per magnetic atom, are from rougher runs with fewer k-points, on one structure close to the final one. With the two compared states relaxed and with the full k-points, this state lies 55 meV per magnetic atom below parallel spins. The list leaves out further states. The atoms that count as magnetic here are all of the Cr and 3/5 of the Ni.", "In its magnetic order, a distortion shifts atoms by up to 0.01 Å, which is averaged out in the structure that is given."]}}